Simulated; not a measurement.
{"formula": "SrNi3Ge2", "space_group": "P6_3/mmc", "property": "surface energy and work function", "of": {"face": "(0 0 0 1)", "termination": "half a plane of Sr, with Ge at 2.21 Å beneath it as cut"}, "method": {"name": "r²SCAN on a slab", "program": "dft", "known_error": "In our r²SCAN tests, work functions were 0.2 eV too low on average and up to 0.7 (37 faces of 16 crystals), and five elements' mean surface energies within 21% of measurement; compounds' are untested."}, "notes": ["Those differ slightly, which adds to the error of any difference between the runs, and can by itself fail a check.", "The slab has no spin, so any moment that Ni would take up at the face is left out.", "The surface stress is rough: in our test on one face of a metal, it went from 0.8 to 1.9 N/m with the mesh and the thickness.", "The cut leaves half of one plane on each side, and a face that ends in a whole plane can have very different values.", "The cut breaks 21.4 Sr–Ge (3.20 Å), 21.4 Sr–Ni (3.44 Å) and 14.3 Sr–Sr (4.02 Å) bonds per nm², for the two new faces together.", "The slab is bare and stoichiometric. A learned potential (PET-OMat) chose its cut and starting positions, from which r²SCAN relaxed it. A reconstruction may have been missed, and no other thickness was tried."], "structure": {"cell": {"a": 4.019, "c": 14.213}, "sites": [["Sr", "2b", 0, 0, 0.25], ["Ni", "2a", 0, 0, 0], ["Ni", "4f", "1/3", "2/3", 0.0716], ["Ge", "4f", "1/3", "2/3", 0.5945]], "relaxed_in": "r²SCAN", "starting_structure": "a calculated one from the Materials Project", "slab": {"atoms": 24, "thickness_A": 14.2, "surface_cell": {"a": 4.02, "b": 6.96, "gamma": 90.0}}}, "values": {"surface_energy_J_per_m2": 1.19, "work_function_eV": 2.48, "tensile_surface_stress_averaged_over_directions_N_per_m": 0.9, "outer_atoms_move_out_from_slab_middle_A": {"Sr": -0.25}}, "ground_state": {"method": "r²SCAN", "program": "dft", "energy_above_hull_meV_per_atom": 4, "magnetic_order": "none"}, "notes_on_the_results": {"notes": ["Another cut of this face gives 1.25 J/m², as the mean of its two sides."]}, "run_times": {"this_property": ["The learned potential PET-OMat, first guess at the structure, which DFT may not use (12 atoms): 8 s on 4 vCPUs (Intel Xeon).", "The learned potential PET-OMat, screening and relaxations of candidate slabs, 4 runs: from 17 s (at most 130 atoms) to 3.7 min (at most 112 atoms, 13 faces) on 16 vCPUs, summing to 6.4 min.", "r²SCAN relaxation in a fixed cell, 2 runs (cell with vacuum, 5 steps): 21 s (12 atoms, 81 k-points) and 10 min (24 atoms, 54 k-points) on 4 vCPUs (AMD EPYC).", "r²SCAN single point, 3 runs: from 33 s (12 atoms, 980 k-points) to 2.8 min (24 atoms, 560 k-points) on 4 vCPUs (Intel Xeon), summing to 4.0 min.", "r²SCAN single point (24 atoms, 112 k-points, cell with vacuum): 14 min on 4 vCPUs (Intel Xeon 6975P-C).", "r²SCAN relaxation in a fixed cell, 4 runs (cell with vacuum, 5 steps): from 55 s (36 atoms, 27 k-points) to 5.0 min (96 atoms, 15 k-points) on 16 vCPUs, summing to 8.9 min.", "r²SCAN single point, 7 runs: from 21 s (12 atoms, 1,064 k-points) to 6.1 min (96 atoms, 28 k-points, cell with vacuum) on 16 vCPUs, summing to 14 min.", "Together these used 9.8 vCPU-hours.", "These runs were for 6 cuts of its faces together."]}}